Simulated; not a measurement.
{"formula": "Li2Cr3PaN6", "space_group": "C2/m", "property": "plasma frequency and Fermi velocity", "method": {"name": "r²SCAN", "program": "The DFT code and BoltzTraP2 26.3.1", "known_error": "In our tests on 28 metals, its plasma frequencies missed the measured ones by 13% in the median and were mostly too high, most of all in the magnets Fe and FeSn, at 1.7 and 2.6 times the measured."}, "notes": ["BoltzTraP2 interpolated the bands from 1459 irreducible k-points. The sums over the Fermi surface are at 300 K, without spin–orbit coupling. The plasma frequency is Drude's, unscreened. All electrons are taken to have one mean free path λ, which isn't calculated. Correlations that make electrons heavier are left out.", "In reality an actinide's 5f bands are much changed by spin–orbit coupling and by correlation, which are left out, so these figures are only a rough guide wherever those bands reach the Fermi level.", "These are the figures of the magnetic order that is given, and can change much with that order.", "The remaining notes are on the crystal's structure and ground state.", "Few compounds of Pa have been made, so a missing competing phase is likelier than usual.", "DFT can miss strong correlation in the 5f bands of protactinium, so the real states at the Fermi level may be quite different.", "r²SCAN can give a metal moments that are too large, or that the real one lacks, and can choose the wrong order."], "caution": "Some of these results are doubtful; see the notes after them.", "structure": {"cell": {"a": 5.148, "b": 8.865, "c": 5.385, "beta": 106.97}, "sites": [["Li", "4g", 0, 0.1625, 0], ["Cr", "2c", 0, 0, 0.5], ["Cr", "4h", 0, 0.3188, 0.5], ["Pa", "2b", 0, 0.5, 0], ["N", "4i", 0.2653, 0, 0.2825], ["N", "8j", 0.2332, 0.1655, 0.7178]], "relaxed_in": "r²SCAN", "starting_structure": "a calculated one from the Alexandria database"}, "values": {"plasma_frequency_eV": 0.9, "rms_fermi_velocity_1e5_m_per_s": 1.24, "resistivity_times_mean_free_path_1e-16_ohm_m2": 80.2, "lowest_plasma_frequency_eV": 0.73, "highest_plasma_frequency_eV": 1.11, "resistivity_times_mean_free_path_along_best_axis_1e-16_ohm_m2": 56.1, "resistivity_times_mean_free_path_along_worst_axis_1e-16_ohm_m2": 111, "spin_polarisation_of_current_percent": 57}, "ground_state": {"method": "r²SCAN", "program": "dft", "energy_above_hull_meV_per_atom": 66, "magnetic_order": "ferrimagnetic", "kind_of_order_is_decided_in_this_method": false}, "notes_on_the_results": {"notes": ["The plasma frequency is 1.11 eV at 8° from the normal to the bc plane, 0.82 along b and 0.73 at 8° from c, with a root mean square of 0.90.", "The resistivity times λ is 56.1 × 10⁻¹⁶ Ω m² at 4° from the normal to the bc plane, 94.6 along b and 111 at 4° from c, with a harmonic mean of 80.2.", "The mean plasma frequency is 0.80 eV for the majority spin and 0.42 eV for the minority spin, which add in squares. In these sums the two spins have 0.17 and 0.02 states per eV and atom, with root-mean-square velocities of 1.17 and 1.67 × 10⁵ m/s. With one relaxation time, the current's spin polarisation is 57%, in favour of the majority spin.", "In this method it has few carriers, whose number rests on a slight overlap of the bands, so these figures are only rough.", "The remaining notes are on the crystal's structure and ground state.", "The magnetic order is undecided, since most of the net moment is that of Cr spins, alone or in chains or layers, on which the other spins' couplings largely cancel, and no order was obtained that differs only in that these alternate.", "In its magnetic order, a distortion shifts atoms by up to 0.05 Å, which is averaged out in the structure that is given.", "Without a U, r²SCAN may turn an insulating nitride with moments into a metal: in our tests HSE06 opened a gap of over 0.3 eV in 12 of 40 such metals."]}, "run_times": {"this_property": ["r²SCAN single point with band energies, 6 runs (12 atoms, 768 k-points, spin-polarised): from 64 s (bands at 320 k-points) to 3.6 min (bands at 729 k-points) on 16 vCPUs (Intel Xeon), summing to 12 min.", "BoltzTraP2, band interpolation and Boltzmann transport, 3 runs (12 atoms, 6 bands): from 4 s (193 irreducible k-points) to 15 s (1,459 irreducible k-points) on 4 vCPUs (AMD EPYC), summing to 24 s.", "Together these used 3.3 vCPU-hours."]}}